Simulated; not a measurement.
{"formula": "Ba2Zn3Al4Ge", "space_group": "P-4m2", "property": "relaxed structure and formation energy", "method": {"name": "r²SCAN", "program": "dft", "known_error": "On alloys and other crystals with few anions or none in our tests, it missed measured formation enthalpies by 0.05 eV per atom and volumes by 1.5% on average. Its competing phases and elements may have used any of our builds. Put on one zero, their energies agreed within 0.13 meV per atom in nine of ten, but about one magnetic run in fifty ended in another state."}, "notes": ["A learned potential took the relaxation's first steps, and DFT finished it. No distortion of lower symmetry was looked for, except any that an order of spins or orbitals brings, so the crystal may be unstable against one.", "The hull is built from a list of measured and predicted phases of these elements, in the same method. Most of those were relaxed by a learned potential and then loosely by DFT, which in a few left the potential's cell as it was.", "The states at the Fermi level are averaged over about 0.1 eV.", "A label such as Zn1 counts that element's sites, in the structure's order.", "The formation energy is relative to bcc Ba, hcp Zn, fcc Al and diamond Ge.", "Our list of phases has no other structure of this formula, so none was compared."], "values": {"formation_energy_eV_per_atom": -0.301, "energy_above_hull_meV_per_atom": 49, "cohesive_energy_eV_per_atom": 2.97, "band_gap_eV": 0.0, "states_at_fermi_level_per_eV_per_atom": 0.32, "unenhanced_sommerfeld_coefficient_mJ_per_K2_per_mol_of_atoms": 0.74, "density_g_per_cm3": 4.83, "volume_Å3_per_atom": 22.39, "magnetic_order": "none", "dimensions_of_bonding": 3, "is_polar": false, "nearest_neighbours_Å": {"Al–Ge": 2.65, "Zn–Al": 2.65, "Ba–Al": 3.43}, "neighbours": {"Ba": "8 Al (4 at 3.43 and 4 at 3.62 Å), 6 Zn (4 at 3.46 and 2 at 3.53 Å) and 2 Ge at 3.53 Å", "Zn1": "4 Al at 2.65 Å, 4 Ge at 3.17 Å and 4 Ba at 3.53 Å [distorted cuboctahedron]", "Zn2": "5 Al (4 at 2.68 and 1 at 2.69 Å) and 4 Ba at 3.46 Å", "Al1 and Al2": "4 Zn at 2.68 Å, 4 Al at 3.17 Å and 4 Ba at 3.62 Å [distorted cuboctahedron]", "Al3": "3 Zn (2 at 2.65 and 1 at 2.69 Å), 2 Ge at 2.65 Å and 4 Ba at 3.43 Å", "Ge": "4 Al at 2.65 Å, 4 Zn at 3.17 Å and 4 Ba at 3.53 Å [distorted cuboctahedron]"}, "lowest_mixture_of_other_formulas": [{"formula": "BaAl4", "space_group": "I4/mmm", "share_of_atoms": 0.471, "formation_energy_eV_per_atom": -0.28, "structure_is_from": "the Materials Project"}, {"formula": "BaZn13", "space_group": "Fm-3c", "share_of_atoms": 0.24, "formation_energy_eV_per_atom": -0.216, "structure_is_from": "the Materials Project"}, {"formula": "BaZnGe", "space_group": "P6_3/mmc", "share_of_atoms": 0.231, "formation_energy_eV_per_atom": -0.596, "structure_is_from": "the Materials Project"}, {"formula": "BaAl2Ge2", "space_group": "Pnma", "share_of_atoms": 0.057, "formation_energy_eV_per_atom": -0.495, "structure_is_from": "the Materials Project"}], "energy_above_that_mixture_meV_per_atom": 49}, "structure": {"cell": {"a": 4.488, "c": 11.119}, "sites": [["Ba", "2g", 0, 0.5, 0.2448], ["Zn", "1a", 0, 0, 0], ["Zn", "2g", 0, 0.5, 0.6314], ["Al", "1c", 0.5, 0.5, 0.5], ["Al", "1d", 0, 0, 0.5], ["Al", "2g", 0, 0.5, 0.8729], ["Ge", "1b", 0.5, 0.5, 0]], "relaxed_in": "r²SCAN", "before_relaxation": {"source": "a calculated one from the Alexandria database", "space_group": "P-4m2", "cell": {"a": 4.518, "c": 11.17}, "sites": [["Ba", "2g", 0, 0.5, 0.2458], ["Zn", "1a", 0, 0, 0], ["Zn", "2g", 0, 0.5, 0.6319], ["Al", "1c", 0.5, 0.5, 0.5], ["Al", "1d", 0, 0, 0.5], ["Al", "2g", 0, 0.5, 0.872], ["Ge", "1b", 0.5, 0.5, 0]]}}, "notes_on_the_results": {"notes": ["No lower state came from starting with parallel spins."]}, "run_times": {"relaxation_and_ground_state": ["The learned potential PET-MAD, first guess at the structure, which DFT may not use (10 atoms): 11 s on 4 vCPUs (Intel Xeon).", "r²SCAN single point, 5 runs (10 atoms): from 11 s (144 k-points, light settings) to 22 s (384 k-points) on 4 vCPUs (AMD EPYC), summing to 82 s.", "r²SCAN relaxation, 2 runs (10 atoms): 11 s (384 k-points, 4 steps) and 13 s (192 k-points, 5 steps) on 16 vCPUs (AMD EPYC).", "r²SCAN single point with band energies (10 atoms, 196 k-points, bands at 121 k-points): 10 s on 16 vCPUs (AMD EPYC).", "Together these used 15 vCPU-minutes."]}}